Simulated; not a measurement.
{"formula": "CuZn2AlSe4", "space_group": "I-42m", "property": "refractive index and optical absorption", "method": {"name": "r²SCAN by independent particles, moved to HSE06's gap, without excitons, local fields, phonons or spin–orbit coupling", "program": "dft", "known_error": "In our tests on 54 crystals with direct gaps over 1.2 eV, it missed the refractive index measured below the gap by 3% on average, while Abbe numbers were about a quarter too high, and absorption near the edge was often only half the measured."}, "notes": ["The onsets share the error of HSE06's gap. In our tests on 80 compounds of Cu or Ag, HSE06 missed the measured gap by 0.35 eV on average, and was usually too narrow.", "The remaining notes are on the crystal's structure and ground state.", "r²SCAN puts Cu's and Ag's filled d levels too high, so such a compound's gap is typically 0.6 to 1.1 eV too narrow, and can close."], "values": {"refractive_index_at_long_wavelengths": 2.48, "electronic_permittivity": 6.15, "refractive_index_at_589_nm": 2.66, "refractive_index_at_589_nm_by_polarisation": {"across c": 2.66, "along c": 2.67}, "birefringence_at_long_wavelengths": 0.005, "birefringence_at_589_nm": 0.012, "abbe_number": null, "onset_of_direct_absorption_at_1_per_μm_eV": 2.36, "onset_above_band_gap_eV": 0.11, "onset_of_direct_absorption_at_10_per_μm_eV": 3.64, "direct_absorption_at_589_nm_per_μm": 0, "efficiency_of_an_ideal_solar_cell_0.5_μm_thick_by_direct_absorption_percent": 14.9}, "structure": {"cell": {"a": 5.631, "c": 11.186}, "sites": [["Cu", "2a", 0, 0, 0], ["Zn", "4d", 0, 0.5, 0.25], ["Al", "2b", 0, 0, 0.5], ["Se", "8i", 0.2486, 0.2486, 0.3782]], "relaxed_in": "r²SCAN", "starting_structure": "a calculated one, made by putting other elements into a structure from the Materials Project or the Crystallography Open Database and relaxing it with the learned potential PET-OMat"}, "ground_state": {"method": "r²SCAN", "program": "dft", "energy_above_hull_meV_per_atom": 0, "magnetic_order": "none"}, "notes_on_the_results": {"notes": ["Every transition is moved up by 0.78 eV, which makes the least direct gap 2.24 eV, as in HSE06. That is also its band gap.", "The transition across r²SCAN's least direct gap, at Γ, is allowed: its Kane energy 2|p|²/m is 2.3 eV, as a mean over polarisations (0.00 across c and 6.9 along c). Another strong transition lies only 0.11 eV higher, and isn't counted.", "Some polarisation reaches 1 per μm at 2.27 eV, and at 2.38 eV all of them do, a spread of 0.11 eV. By axis, it is first reached at 2.38 eV across c and 2.27 eV along c.", "Up to 9 eV, the mean ε₂, smoothed, has a peak of 12 at 7.1 eV.", "The mean index rises by 0.1610 from 656 to 486 nm, for an Abbe number of 10.3, which doesn't count, since the crystal absorbs at or near those wavelengths.", "Sunlight (AM1.5G) offers 9.9 mA/cm² above the band gap of 2.24 eV, of which a film 500 nm thick on a mirror, with no reflection at its front, absorbs 8.3. With only the radiative loss of a perfect absorber with that gap, a film's efficiency would be 14.9%."]}, "run_times": {"this_property": ["HSE06 single point (8 atoms, 75 k-points): 19 s on 16 vCPUs (AMD EPYC).", "r²SCAN single point with independent-particle optics, 2 runs (8 atoms, 5×5×5 k-mesh): 15 s (1 k-point for the optics, 13 empty bands) and 60 s (34 empty bands) on 4 vCPUs (AMD EPYC).", "Together these used 10 vCPU-minutes."]}}